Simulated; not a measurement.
{"formula": "RbCaVF6", "space_group": "Imma", "property": "relaxed structure and formation energy", "method": {"name": "r²SCAN+U (U = 1 eV on V)", "program": "dft", "known_error": "On oxides and halides with a U in our tests, it missed measured formation enthalpies by 0.03 eV per atom and volumes by 1% on average. Its competing phases and elements may have used any of our builds. Put on one zero, their energies agreed within 0.13 meV per atom in nine of ten, but about one magnetic run in fifty ended in another state."}, "notes": ["A learned potential took the relaxation's first steps, and DFT finished it. No distortion of lower symmetry was looked for, except any that an order of spins or orbitals brings, so the crystal may be unstable against one.", "The hull is built from a list of measured and predicted phases of these elements, in the same method. Most of those were relaxed by a learned potential and then loosely by DFT, which in a few left the potential's cell as it was.", "The energies of the metals with a U, and of O₂, F₂ and Cl₂, each have a shift that is fitted to measured formation enthalpies.", "In our tests on fluorides of Cr and Co, the method favoured the metal's higher valence by about 0.2 eV per metal atom, which bears on the energy above the hull.", "A label such as F1 counts that element's sites, in the structure's order.", "The formation energy is relative to bcc Rb, fcc Ca, V's fitted energy and F₂'s fitted energy.", "Our list of phases has no other structure of this formula, so none was compared.", "In our tests on five chlorides and bromides, the gap in r²SCAN with a U was up to 1.5 eV too narrow. We have tested no fluoride, whose gap may be several eV too narrow.", "r²SCAN+U can choose the wrong magnetic order, or give one to a crystal that really has none."], "caution": "Some of these results are doubtful; see the notes after them.", "structure": {"cell": {"a": 7.408, "b": 7.526, "c": 10.106}, "sites": [["Rb", "4e", 0, 0.25, 0.5997], ["Ca", "4a", 0, 0, 0], ["V", "4c", 0.25, 0.25, 0.25], ["F", "4e", 0, 0.25, 0.1785], ["F", "4e", 0, 0.25, 0.8873], ["F", "16j", 0.2216, 0.0705, 0.3815]], "relaxed_in": "r²SCAN+U (U = 1 eV on V)", "before_relaxation": {"source": "a calculated one from the Alexandria database", "space_group": "Imma", "cell": {"a": 7.592, "b": 7.625, "c": 10.339}, "sites": [["Rb", "4e", 0, 0.25, 0.6036], ["Ca", "4a", 0, 0, 0], ["V", "4c", 0.25, 0.25, 0.25], ["F", "4e", 0, 0.25, 0.1838], ["F", "4e", 0, 0.25, 0.8902], ["F", "16j", 0.2257, 0.0692, 0.3814]]}}, "values": {"formation_energy_eV_per_atom": -3.532, "energy_above_hull_meV_per_atom": 31, "band_gap_eV": 1.87, "gap_is_direct": true, "least_direct_gap_eV": 1.87, "density_g_per_cm3": 3.42, "volume_Å3_per_atom": 15.65, "magnetic_order": "ferromagnetic", "kind_of_order_is_decided_in_this_method": false, "net_moment_μB_per_formula_unit": 2.0, "dimensions_of_bonding": 3, "is_polar": false, "nearest_neighbours_Å": {"V–F": 1.91, "Ca–F": 2.2, "Rb–F": 2.91}, "neighbours": {"Rb": "9 F (1 at 2.91, 4 at 2.92 and 4 at 3.06 Å)", "Ca": "8 F (2 at 2.20, 4 at 2.44 and 2 at 2.61 Å)", "V": "6 F (4 at 1.91 and 2 at 1.99 Å) [VF₆ octahedron, angles 81 to 99°]", "F1": "2 V at 1.99 Å (137° apart) and 2 Ca at 2.61 Å", "F2": "2 Ca at 2.20 Å (118° apart) and 1 Rb at 2.91 Å", "F3": "1 V at 1.91 Å, 1 Ca at 2.44 Å and 2 Rb at 2.92 and 3.06 Å"}, "shortest_distances_of_other_pairs_Å": {"Ca–V": 3.65, "V–V": 3.7, "Ca–Ca": 3.76, "Rb–V": 3.99}, "lowest_mixture_of_other_formulas": [{"formula": "RbVF4", "space_group": "Pbcm", "share_of_atoms": 0.667, "formation_energy_eV_per_atom": -3.214, "structure_is_by_analogy": true}, {"formula": "CaF2", "space_group": "Fm-3m", "share_of_atoms": 0.333, "formation_energy_eV_per_atom": -4.259, "structure_is_from": "the Materials Project"}], "energy_above_that_mixture_meV_per_atom": 31}, "notes_on_the_results": {"notes": ["Another state ties with parallel spins, which are shown by convention.", "The lowest orders that were compared lie within 1 meV per magnetic atom of each other, so in this method the crystal would order only below about 10 K, if at all, unless other pairs of spins couple more strongly.", "Through its 8 F, Ca shares edges with 2 Ca and 4 V. Through its 6 F, V shares edges with 4 Ca, and corners with 2 V (V–F–V 137°). That count leaves out Rb.", "The magnetic order is undecided, since the lowest states are too close to rank with confidence.", "The gap depends on the order: in r²SCAN+U and on the same k-points, another state, with opposed spins and no net moment, has a gap that is 0.06 eV wider.", "Occupations of the d shells' natural orbitals, out of 1 for each spin, with U = 1 eV on V: V, majority 0.99 × 2, 0.24, 0.17, 0.13 and minority 0.20, 0.16, 0.10, 0.07 × 2.", "The electrons with a U may settle in several states, and this is the lowest that a search found in this cell.", "The band gap is direct, at the zone-boundary point k = (0, 0, 1). Both edges of the gap belong to the majority spin. Here k is in the reciprocal axes of the conventional cell."]}, "run_times": {"relaxation_and_ground_state": ["The learned potential PET-OMat, first guess at the structure, which DFT may not use (18 atoms): 8 s on 4 vCPUs (AMD EPYC).", "r²SCAN+U single point, 9 runs: from 9 s (18 atoms, 3×3×3 k-mesh, light settings) to 44 s (36 atoms, 16 k-points, spin-polarised, light settings) on 4 vCPUs (Intel Xeon), summing to 3.5 min.", "r²SCAN+U single point, 8 runs (spin-polarised): from 11 s (36 atoms, 16 k-points, light settings) to 45 s (36 atoms, 72 k-points) on 16 vCPUs (Intel Xeon), summing to 3.4 min.", "r²SCAN+U search for the lowest filling of the orbitals, 2 runs (18 atoms, 2×2×2 k-mesh, spin-polarised, light settings): 18 s to 1.7 min each on 4 vCPUs (Intel Xeon).", "r²SCAN+U relaxation (18 atoms, 3×3×3 k-mesh, spin-polarised, 6 steps): 15 s on 16 vCPUs (Intel Xeon).", "r²SCAN+U single point with band energies, 2 runs (18 atoms, 144 k-points, spin-polarised): 11 s (bands at 55 k-points) and 15 s (bands at 10 k-points) on 16 vCPUs.", "Together these used 88 vCPU-minutes."]}}